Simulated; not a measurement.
{"formula": "Sr8AuBi5", "space_group": "I-4", "property": "band gap under pressure", "method": {"name": "r²SCAN+rVV10, from cells of slightly less and more volume with the shape and atoms relaxed, at 0 K", "program": "dft", "known_error": "In our tests of r²SCAN on nine mostly stiff crystals without moments, the gap's dE/d ln V was on average 1.0 eV from the measured one and its dE/dP 7 meV per GPa, though a soft crystal's error per GPa can be many times that."}, "notes": ["The remaining notes are on the crystal's structure and ground state.", "The ground state's two gaps alone don't show whether spin–orbit coupling has inverted the bands.", "Without spin–orbit coupling, the gap in r²SCAN+rVV10 of a compound of Pb, Bi or Po can be far wider than the real one, as it is in PbTe and Bi₂Te₃.", "With spin–orbit coupling a gap in r²SCAN+rVV10 is usually too narrow, unless the bands are inverted, so it needn't be nearer the real one than the gap without."], "caution": "Some of these results are doubtful; see the notes after them.", "values": {"gap_slope_with_pressure_meV_per_GPa": -24.2, "gap_slope_with_log_volume_eV": 0.77, "least_direct_gap_slope_with_log_volume_eV": 0.55, "hydrostatic_bulk_modulus_GPa": 31.9}, "structure": {"cell": {"a": 10.045, "c": 10.064}, "sites": [["Sr", "8g", 0.0707, 0.3257, 0.9515], ["Sr", "8g", 0.0759, 0.1817, 0.3135], ["Au", "2a", 0, 0, 0], ["Bi", "2c", 0, 0.5, 0.25], ["Bi", "8g", 0.1305, 0.2505, 0.6323]], "relaxed_in": "r²SCAN+rVV10", "starting_structure": "a calculated one from the Alexandria database"}, "ground_state": {"method": "r²SCAN+rVV10", "program": "dft", "energy_above_hull_meV_per_atom": 26, "band_gap_eV": 0.82, "band_gap_with_spin_orbit_eV": 0.38, "magnetic_order": "none"}, "notes_on_the_results": {"notes": ["With 2% less and more volume (steps of 0.02 in ln V), and the shape and atoms relaxed, the pressure changes by +0.67 and −0.61 GPa, which is a bulk modulus of 31.9 GPa. Each 1% of volume changes a by 0.33% and c by 0.34%.", "The r²SCAN+rVV10 gap changes by −14 meV when squeezed and by +17 meV when stretched, so dE/d ln V is 0.77 eV and dE/dP is −24.2 meV per GPa.", "The least direct gap changes by −10 meV when squeezed and by +12 meV when stretched, so its dE/d ln V is 0.55 eV and its dE/dP is −17.3 meV per GPa.", "A slope of under 1 eV in the volume is within the method's error, so even its sign is unsure.", "Spin–orbit coupling more than halves the gap in r²SCAN+rVV10, so these values, which leave it out, may be far off."]}, "run_times": {"this_property": ["r²SCAN+rVV10 relaxation in a fixed cell, 5 runs (14 atoms, 72 k-points): from 12 s (1 step) to 44 s (3 steps) on 16 vCPUs, summing to 1.9 min.", "r²SCAN+rVV10 single point with band energies, 3 runs (14 atoms, bands at 13 k-points): from 10 s to 13 s (both of those: 45 k-points) on 16 vCPUs (Intel Xeon), summing to 35 s.", "Together these used 41 vCPU-minutes."]}}